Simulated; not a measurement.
{"formula": "Y2O2(CN2)", "space_group": "P6_3/mmc", "property": "dielectric response", "method": {"name": "r²SCAN perturbation theory, at 0 K", "program": "dft", "known_error": "In our tests against measurements, in r²SCAN, electronic permittivities of main-group and closed-shell compounds were typically 4% too high (65 crystals), and static ones under 20 were 4% off (85, mostly measured at room temperature)."}, "notes": ["The indices and the reflectance, at normal incidence, hold well below the gap and above the vibrations, and the polarisability is by Clausius and Mossotti's relation. A single permittivity is a mean over directions, and the single index and the reflectance follow from the mean electronic permittivity. The principal indices are listed lowest first, and the birefringence is their spread.", "Tensors have x along a and y in the plane of a and b, and a Born tensor is that of the atom at its site's listed position, with a row for each direction of the field.", "The listed frequencies are harmonic, at Γ and transverse, with each degenerate set given once. Stability away from Γ wasn't calculated.", "The remaining notes are on the crystal's structure and ground state.", "The gap in r²SCAN is typically 20 to 30% too narrow, by our tests."], "caution": "Some of these results are doubtful; see the notes after them.", "structure": {"cell": {"a": 3.707, "c": 16.368}, "sites": [["Y", "4f", "1/3", "2/3", 0.0887], ["C", "2b", 0, 0, 0.25], ["O", "4f", "1/3", "2/3", 0.5516], ["N", "4e", 0, 0, 0.175]], "relaxed_in": "r²SCAN", "starting_structure": "a calculated one from the Materials Project"}, "values": {"static_permittivity": 10.9, "electronic_permittivity": 3.8, "ionic_permittivity": 7.13, "refractive_index": 1.95, "principal_refractive_indices": [1.849, 1.849, 2.133], "birefringence": 0.285, "reflectance_below_the_gap": 0.103, "electronic_polarisability_Å3_per_formula_unit": 11.2, "static_permittivity_tensor": [[10.1, 0, 0], [0, 10.1, 0], [0, 0, 12.7]], "electronic_permittivity_tensor": [[3.42, 0, 0], [0, 3.42, 0], [0, 0, 4.55]], "born_charges_e": [{"site": "Y", "mean": 3.82, "tensor": [[3.76, 0, 0], [0, 3.76, 0], [0, 0, 3.96]]}, {"site": "C", "mean": 1.53, "tensor": [[-0.14, 0, 0], [0, -0.14, 0], [0, 0, 4.89]]}, {"site": "O", "mean": -2.56, "tensor": [[-2.51, 0, 0], [0, -2.51, 0], [0, 0, -2.64]]}, {"site": "N", "mean": -2.04, "tensor": [[-1.18, 0, 0], [0, -1.18, 0], [0, 0, -3.76]]}], "infrared_active_frequencies_cm-1": [204, 267, 423, 447, 655, 2134], "permittivity_that_each_adds": [2.64, 1.83, 1.75, 0.75, 0.04, 0.13], "other_optical_frequencies_cm-1": [19, 117, 120, 134, 175, 205, 218, 218, 252, 356, 423, 480, 480, 480, 480, 573, 655, 1327, 1327, 2229], "highest_polar_longitudinal_frequency_cm-1": 2229}, "ground_state": {"method": "r²SCAN", "program": "dft", "energy_above_hull_meV_per_atom": 0, "magnetic_order": "none"}, "notes_on_the_results": {"notes": ["The k-mesh may be coarse for the vibrations. It wasn't refined further, since a small error in their forces would change the static permittivity by under 4%.", "Of the 7.13 that the ions add to the mean permittivity, 2.64 comes from the vibration at 204 cm⁻¹ (kinetic energy 55% N, 27% C and 18% Y), 1.83 from that at 267 cm⁻¹ (53% N, 24% Y and 20% C) and 1.75 from that at 423 cm⁻¹ (87% O and 11% Y). The polar vibrations' mean frequency, weighted by what each adds and taken over inverse squares, is 264 cm⁻¹.", "The lowest optical vibration's kinetic energy is 74% Y, 13% O and 13% N, and the highest one's 69% C and 31% N.", "The lowest frequency is too near zero to tell whether the crystal would distort, since for such a vibration a real one under 20 cm⁻¹ can't be told from an imaginary one.", "The structure's symmetry forbids piezoelectricity."]}, "run_times": {"this_property": ["r²SCAN DFPT Γ-point phonons, permittivity and Born charges with their ground state (14 atoms, 72 k-points, further k-points of its own for the field's response): 19 s on 16 vCPUs (AMD EPYC)."]}}